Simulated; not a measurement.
{"formula": "TeSe", "space_group": "Cmcm", "property": "plasma frequency and Fermi velocity", "method": {"name": "r²SCAN+rVV10", "program": "The DFT code and BoltzTraP2 26.3.1", "known_error": "In our tests on 28 metals, its plasma frequencies missed the measured ones by 13% in the median and were mostly too high, most of all in the magnets Fe and FeSn, at 1.7 and 2.6 times the measured."}, "notes": ["BoltzTraP2 interpolated the bands from 819 irreducible k-points. The sums over the Fermi surface are at 300 K, without spin–orbit coupling. The plasma frequency is Drude's, unscreened. All electrons are taken to have one mean free path λ, which isn't calculated. Correlations that make electrons heavier are left out."], "caution": "The crystal's structure or ground state is in some doubt; see the notes after the results.", "structure": {"cell": {"a": 5.816, "b": 8.295, "c": 4.446}, "sites": [["Te", "4c", 0, 0.1275, 0.25], ["Se", "4c", 0, 0.6289, 0.25]], "relaxed_in": "r²SCAN+rVV10", "starting_structure": "a calculated one from the Alexandria database"}, "values": {"plasma_frequency_eV": 8.93, "rms_fermi_velocity_1e5_m_per_s": 12.4, "resistivity_times_mean_free_path_1e-16_ohm_m2": 8.09, "lowest_plasma_frequency_eV": 7.92, "highest_plasma_frequency_eV": 10.52, "resistivity_times_mean_free_path_along_best_axis_1e-16_ohm_m2": 6.46, "resistivity_times_mean_free_path_along_worst_axis_1e-16_ohm_m2": 9.66}, "ground_state": {"method": "r²SCAN+rVV10", "program": "dft", "energy_above_hull_meV_per_atom": 125, "magnetic_order": "none"}, "notes_on_the_results": {"notes": ["The plasma frequency is 10.52 eV along a, 8.12 along c and 7.92 along b, with a root mean square of 8.93. On their own k-mesh, these sums have 0.53 states per eV and atom at the Fermi level.", "The resistivity times λ is 6.46 × 10⁻¹⁶ Ω m² along a, 8.91 along c and 9.66 along b, with a harmonic mean of 8.09.", "The remaining notes are on the crystal's structure and ground state.", "Another structure of this formula, one from the Materials Project in space group P1, whose strongest bonds, judged by their lengths, form chains, lies 123 meV per atom below the crystal."]}, "run_times": {"this_property": ["r²SCAN+rVV10 single point with band energies (4 atoms, 420 k-points, bands at 120 k-points): 9 s on 4 vCPUs (AMD EPYC).", "r²SCAN+rVV10 single point with band energies, 4 runs (4 atoms, 420 k-points): from 10 s to 18 s (both of those: bands at 320 k-points) on 16 vCPUs (Intel Xeon), summing to 53 s.", "BoltzTraP2, band interpolation and Boltzmann transport, 3 runs (4 atoms, 5 bands): from 10 s (819 irreducible k-points) to 14 s (312 irreducible k-points) on 4 vCPUs (AMD EPYC), summing to 35 s.", "Together these used 17 vCPU-minutes."]}}